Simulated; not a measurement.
{"formula": "Rb4B9S9", "space_group": "P-1", "property": "effective masses", "method": {"name": "r²SCAN without spin–orbit coupling or phonons, as the bare bands' conductivity masses, averaged over each edge's carriers at 300 K", "program": "The DFT code and BoltzTraP2 26.3.1", "known_error": "We have no test on bands as narrow as its holes', whose masses depend strongly on the functional, and whose real carriers often hop as small polarons, while in our tests the electrons' masses of 12 semiconductors were 8% off HSE06's."}, "notes": ["A carrier's mass is the harmonic mean over directions.", "The distance to the next band is the least at one k-point, among the states within 0.1 eV of the edge.", "Values are capped at 50 mₑ. A heavier mass is only rough, and the interpolation's noise can make it far too light.", "Coordinates of k are in the reciprocal axes of the conventional cell.", "The remaining notes are on the crystal's structure and ground state.", "The gap in r²SCAN is typically 20 to 30% too narrow, by our tests."], "structure": {"cell": {"a": 10.089, "b": 10.194, "c": 10.687, "alpha": 91.57, "beta": 104.69, "gamma": 109.38}, "sites": [["Rb", "2i", 0.1144, 0.376, 0.1305], ["Rb", "2i", 0.1446, 0.007, 0.3728], ["Rb", "2i", 0.253, 0.6226, 0.4716], ["Rb", "2i", 0.3188, 0.3808, 0.7529], ["B", "2i", 0.135, 0.8179, 0.6862], ["B", "2i", 0.1675, 0.763, 0.1444], ["B", "2i", 0.3315, 0.9667, 0.0179], ["B", "2i", 0.368, 0.8558, 0.9122], ["B", "2i", 0.373, 0.0245, 0.8721], ["B", "2i", 0.4253, 0.2609, 0.2532], ["B", "2i", 0.438, 0.8636, 0.0839], ["B", "2i", 0.4503, 0.1416, 0.0211], ["B", "2i", 0.4902, 0.041, 0.1489], ["S", "2i", 0.0171, 0.2604, 0.4508], ["S", "2i", 0.0231, 0.6593, 0.2033], ["S", "2i", 0.1514, 0.9105, 0.0534], ["S", "2i", 0.2152, 0.7121, 0.7982], ["S", "2i", 0.2209, 0.0121, 0.7246], ["S", "2i", 0.3394, 0.7246, 0.1707], ["S", "2i", 0.4038, 0.3754, 0.3661], ["S", "2i", 0.4057, 0.2915, 0.0794], ["S", "2i", 0.4738, 0.1076, 0.3053]], "relaxed_in": "r²SCAN", "starting_structure": "a measured one from the Crystallography Open Database"}, "values": {"electron_mass_mₑ": 2.2, "electron_masses_by_direction_mₑ": {"at 16° from the normal to the bc plane": 1.3, "at 15° from c": 2.3, "at 7° from b": 5.6}, "electron_density_of_states_mass_mₑ": 2.6, "effective_density_of_conduction_states_at_300_K_per_cm3": 1.1e+20, "conduction_bottom_at": "zone-boundary point k = (−0.5, 0.5, 0.5)", "distance_to_the_next_conduction_band_eV": 0.04, "hole_mass_mₑ": 7.4, "hole_masses_by_direction_mₑ": {"at 11° from [10−1]": 3.7, "at 24° from [110]": 8.5, "at 7° from [1−11]": "over 50"}, "hole_density_of_states_mass_mₑ": 8.2, "effective_density_of_valence_states_at_300_K_per_cm3": 5.8e+20, "valence_top_at": "near k = (0.51, 0.07, −0.41)", "distance_to_the_next_valence_band_eV": 0.0}, "ground_state": {"method": "r²SCAN", "program": "dft", "energy_above_hull_meV_per_atom": 0, "magnetic_order": "none"}, "notes_on_the_results": {"notes": ["Holes, whose edge lies at a point near k = (0.51, 0.07, −0.41): 3.68 mₑ at 11° from [10−1], 8.48 at 24° from [110] and 56 at 7° from [1−11], with a harmonic mean of 7.37. Their density-of-states mass, with all bands and valleys, is 8.16 mₑ. At the edge's own wavevector, the next band lies 0.10 eV lower. Among the states within 0.1 eV of the edge, that vertical distance falls to zero."]}, "run_times": {"this_property": ["r²SCAN single point with band energies, 6 runs (44 atoms, 18 k-points): from 15 s (bands at 1 k-point) to 2.1 min (bands at 320 k-points) on 16 vCPUs (AMD EPYC), summing to 8.0 min.", "BoltzTraP2, band interpolation and Boltzmann transport (44 atoms, 15 bands, 519 irreducible k-points): 4 s on 4 vCPUs (Intel Xeon).", "Together these used 2.1 vCPU-hours."]}}